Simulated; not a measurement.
{"material": "amorphous SiO₂/largely crystalline HfO₂ with an oxide layer of 75% Rb and 25% Ge", "family": "dipole layers between amorphous silica and largely crystalline hafnia", "design": {"dopant": "Rb", "codopant": "Ge", "share": 25}, "added_cations_1e14_per_cm2": {"Ge": 1.81, "Rb": 5.44}, "method": "Learned potentials made this structure. NEP89 quenched the two films, and PET-MAD relaxed them, and then, with every mass set to 25 u, melted the middle of the stack at 5000 K, held it at 3200 K for 4.5 ps, cooled it to 1400 K in 9 ps and then to 100 K, and relaxed it. r²SCAN at 500 eV (PAW, Γ point, dipole correction) then relaxed it for up to 12 steps, towards 0.12 eV/Å. Atoms tagged 0 stayed where the potentials put them, and those tagged 2 moved as one body. The undoped stacks' and crystalline oxides' values were calculated beforehand in the DFT code, with the same PAW files. A threshold shift is the vacuum step of a blank, which is the same stack with a layer of HfO₂, less this stack's.", "check_against_measurements": "This method missed its check: for six elements, differences between mean shifts were 0.32 V off, where 0.25 was allowed and predicting no change gives 0.44. That supports a large change's direction, and not its size. The other quantities are unchecked. No measured shift was compared for Ge. No measured shift was compared for Rb.", "limits": "There is no silicon channel, gate metal or fixed charge, and the layer was put at the interface by hand. The potentials have no explicit long-range electrostatics. PET-MAD's energies favour large dipoles more than r²SCAN's do, so it probably exaggerates differences between layers. The slab's free faces can set its gap. The melt's height is fixed by an assumed volume for each oxide, which the added thickness mostly repeats.", "note": "This is one small glass. Its step scatters from glass to glass by 0.6 to 1.2 V, depending on the layer, so only the mean of many is a prediction. A state's shares are as the DFT code divides it among the atoms, and another division would give other shares.", "zero_of_the_shifts": "The blank only adds HfO₂ to HfO₂, which should shift nothing, yet its vacuum step lies 0.26 ± 0.05 V from that of the stack with no layer, for an unknown cause. So the zero of these shifts is unsure by about that much, and those from the blank were mostly more negative than the measured ones.", "threshold_shift_of_all_cells_V": {"mean": -1.638, "standard_error": 0.102, "cells": 123, "mean_from_the_stack_with_no_layer": -1.373}, "r2SCAN": {"vacuum_step_hafnia_less_silica_eV": -0.212, "slab_gap_eV": 3.693, "highest_filled_state_shares": {"O": 0.94, "Si": 0.01, "Hf": 0.0, "Rb": 0.03, "Ge": 0.02}, "lowest_empty_state_shares": {"O": 0.51, "Si": 0.03, "Hf": 0.16, "Rb": 0.27, "Ge": 0.03}, "threshold_shift_V": -1.078, "largest_force_left_eV_per_angstrom": 0.606, "dopants": {"Ge": {"effective_coordination_number": 3.94, "oxygen_bond_angstrom": 1.757, "share_of_its_oxygens_on_Si": 0.25, "share_of_its_oxygens_on_Hf": 0.62}, "Rb": {"effective_coordination_number": 5.5, "oxygen_bond_angstrom": 2.952, "share_of_its_oxygens_on_Si": 0.46, "share_of_its_oxygens_on_Hf": 0.5}}, "Si_O_Si_bridges": 47, "oxygens_on_one_Si": 3, "O_O_bonds": 0}, "structure_from_the_learned_potentials": {"cell_angstrom": [10.5, 10.5, 29.0], "elements": "O Si O Si O O O Si Si Si Si O O O O O O O Si O O O O O O O O Si Si O O O Si Si Si Si O O O O O Si O Si Si O O Si O O O Si Si Si O O Si O O O O O O O O O O Si Si O O Si O O O Hf Hf O O O O Hf Hf O O Hf O O O Hf Hf O Hf O O O O O O Hf Hf Hf O Hf Hf O O O O O O O O O Hf Hf Hf O O O O Hf Hf O O O Hf O O Hf O Hf Hf O Hf O O O O Hf O O O O Rb Rb O O Rb O O O O Rb O Rb Ge Ge Rb", "tags": "000111001000100001110011001000101100001100001110000111111100111110111110122111221122221221111121112222111211111111122221222222111121212122122222111111111111111", "positions_angstrom": [[5.39, 8.342, 5.646], [2.246, 3.444, 5.729], [2.34, 6.485, 7.713], [2.086, 8.705, 11.755], [9.091, 5.196, 10.542], [6.257, 9.346, 12.568], [1.194, 2.421, 5.012], [0.856, 8.887, 6.228], [7.747, 4.513, 9.882], [4.861, 2.137, 6.344], [2.404, 6.354, 6.084], [0.125, 1.775, 7.337], [9.357, 9.886, 10.302], [1.341, 10.381, 5.79], [5.27, 7.155, 7.961], [6.27, 3.005, 6.356], [5.158, 4.375, 8.204], [3.149, 3.795, 9.667], [1.591, 1.356, 11.073], [5.518, 6.913, 12.312], [3.773, 2.955, 5.437], [7.704, 4.504, 8.24], [8.652, 10.282, 12.838], [3.982, 4.801, 11.913], [3.962, 6.274, 5.716], [1.108, 8.76, 7.825], [2.148, 7.994, 10.196], [6.443, 4.4, 7.209], [5.823, 9.786, 6.259], [7.312, 9.922, 5.67], [7.061, 0.459, 9.731], [1.628, 7.661, 5.489], [5.596, 5.29, 12.038], [6.743, 1.823, 10.501], [0.986, 2.712, 8.317], [5.941, 8.342, 8.817], [6.418, 5.698, 6.216], [5.719, 9.681, 7.888], [2.274, 10.444, 11.311], [1.974, 7.54, 13.052], [4.353, 1.982, 7.895], [0.433, 1.247, 5.833], [5.031, 0.62, 5.786], [8.786, 10.09, 6.223], [9.891, 10.227, 11.776], [5.192, 8.487, 10.214], [3.71, 8.897, 12.288], [1.553, 7.498, 8.727], [9.752, 8.802, 5.96], [9.444, 0.815, 5.371], [1.853, 4.984, 5.394], [2.712, 4.095, 11.199], [0.128, 5.183, 9.949], [5.132, 8.401, 11.82], [0.091, 1.22, 11.791], [2.316, 2.628, 11.858], [7.072, 0.184, 12.96], [5.32, 2.485, 10.178], [0.121, 3.906, 8.964], [8.699, 10.322, 7.838], [7.535, 8.364, 9.146], [6.434, 5.158, 10.59], [6.371, 4.618, 13.221], [0.274, 6.582, 9.181], [1.477, 1.729, 9.508], [2.088, 3.343, 7.328], [1.3, 4.942, 11.08], [8.166, 9.873, 9.251], [4.457, 3.161, 8.988], [7.895, 2.938, 10.289], [6.762, 1.474, 12.059], [5.295, 6.881, 6.359], [8.408, 8.048, 16.866], [7.796, 0.431, 23.984], [7.468, 9.181, 22.171], [4.858, 5.71, 19.788], [2.055, 0.24, 18.496], [0.965, 0.46, 16.876], [10.237, 0.436, 23.933], [4.939, 9.187, 21.975], [7.367, 3.154, 16.212], [2.311, 7.299, 17.996], [1.106, 3.93, 22.46], [2.545, 3.929, 23.986], [4.986, 7.435, 23.933], [8.942, 5.681, 23.56], [6.227, 4.06, 20.256], [7.796, 3.93, 23.988], [2.219, 2.18, 22.172], [2.19, 4.099, 18.904], [7.457, 7.329, 18.456], [3.644, 0.336, 19.944], [7.153, 3.778, 18.407], [6.11, 0.492, 20.349], [2.546, 0.43, 23.986], [6.103, 7.318, 20.33], [6.557, 0.449, 16.906], [9.061, 0.77, 15.746], [7.468, 2.182, 22.172], [3.69, 5.68, 23.561], [3.691, 9.179, 23.56], [6.356, 3.932, 22.461], [2.681, 2.235, 18.429], [10.132, 5.777, 19.853], [10.211, 9.044, 19.904], [2.218, 9.181, 22.171], [3.62, 3.999, 20.247], [3.599, 7.37, 19.732], [8.625, 5.224, 18.623], [0.773, 4.096, 20.292], [5.624, 2.366, 18.364], [8.963, 10.017, 18.643], [8.302, 2.259, 18.788], [8.855, 7.485, 19.884], [4.514, 2.133, 19.938], [1.105, 0.431, 22.46], [8.942, 2.181, 23.561], [10.237, 3.936, 23.93], [10.191, 2.188, 21.976], [0.896, 7.387, 20.338], [7.797, 7.43, 23.985], [1.106, 7.431, 22.458], [8.941, 9.18, 23.56], [2.546, 7.429, 23.984], [10.19, 9.19, 21.974], [10.19, 5.69, 21.974], [7.262, 0.574, 18.726], [0.207, 5.823, 14.57], [0.934, 0.157, 20.158], [9.89, 9.595, 16.633], [2.218, 5.679, 22.171], [4.718, 9.065, 19.801], [6.356, 7.431, 22.46], [6.241, 9.012, 18.501], [6.355, 0.43, 22.459], [3.463, 5.463, 18.116], [7.469, 5.68, 22.174], [10.237, 7.436, 23.93], [0.919, 5.696, 18.244], [3.691, 2.18, 23.562], [4.941, 2.186, 21.977], [4.986, 3.935, 23.932], [4.987, 0.432, 23.932], [4.94, 5.689, 21.976], [8.957, 3.514, 13.031], [8.433, 7.25, 13.715], [0.429, 9.073, 12.129], [0.713, 8.696, 18.113], [1.99, 0.374, 14.338], [6.628, 0.728, 14.398], [2.415, 7.229, 15.982], [0.227, 8.683, 15.087], [6.13, 5.77, 18.102], [4.844, 4.541, 15.523], [3.342, 9.194, 18.031], [5.158, 8.893, 15.785], [1.19, 7.223, 14.616], [7.454, 1.443, 15.817], [10.132, 3.936, 16.412]]}, "structure_after_r2SCAN": {"cell_angstrom": [10.5, 10.5, 29.0], "elements": "O Si O Si O O O Si Si Si Si O O O O O O O Si O O O O O O O O Si Si O O O Si Si Si Si O O O O O Si O Si Si O O Si O O O Si Si Si O O Si O O O O O O O O O O Si Si O O Si O O O Hf Hf O O O O Hf Hf O O Hf O O O Hf Hf O Hf O O O O O O Hf Hf Hf O Hf Hf O O O O O O O O O Hf Hf Hf O O O O Hf Hf O O O Hf O O Hf O Hf Hf O Hf O O O O Hf O O O O Rb Rb O O Rb O O O O Rb O Rb Ge Ge Rb", "tags": "000111001000100001110011001000101100001100001110000111111100111110111110122111221122221221111121112222111211111111122221222222111121212122122222111111111111111", "positions_angstrom": [[5.39, 8.342, 5.646], [2.246, 3.444, 5.729], [2.34, 6.485, 7.713], [2.14, 8.63, 11.727], [9.098, 5.168, 10.543], [6.3, 9.202, 12.562], [1.194, 2.421, 5.012], [0.856, 8.887, 6.228], [7.754, 4.471, 9.89], [4.861, 2.137, 6.344], [2.404, 6.354, 6.084], [0.125, 1.775, 7.337], [9.514, 9.696, 10.212], [1.341, 10.381, 5.79], [5.27, 7.155, 7.961], [6.27, 3.005, 6.356], [5.158, 4.375, 8.204], [3.182, 3.774, 9.67], [1.635, 1.288, 11.017], [5.463, 6.824, 12.295], [3.773, 2.955, 5.437], [7.704, 4.504, 8.24], [8.656, 10.182, 12.63], [4.032, 4.649, 11.948], [3.962, 6.274, 5.716], [1.108, 8.76, 7.825], [2.202, 7.958, 10.157], [6.443, 4.4, 7.209], [5.823, 9.786, 6.259], [7.312, 9.922, 5.67], [7.174, 0.392, 9.84], [1.628, 7.661, 5.489], [5.615, 5.202, 12.059], [6.756, 1.764, 10.568], [0.986, 2.712, 8.317], [5.941, 8.342, 8.817], [6.418, 5.698, 6.216], [5.719, 9.681, 7.888], [2.306, 10.375, 11.228], [2.062, 7.314, 12.862], [4.353, 1.982, 7.895], [0.433, 1.247, 5.833], [5.031, 0.62, 5.786], [8.786, 10.09, 6.223], [9.977, 10.124, 11.694], [5.212, 8.467, 10.223], [3.73, 8.89, 12.294], [1.553, 7.498, 8.727], [9.752, 8.802, 5.96], [9.444, 0.815, 5.371], [1.853, 4.984, 5.394], [2.726, 4.043, 11.203], [0.144, 5.176, 9.96], [5.127, 8.323, 11.826], [0.113, 1.139, 11.67], [2.318, 2.565, 11.816], [7.105, 0.048, 12.928], [5.351, 2.416, 10.159], [0.121, 3.906, 8.964], [8.699, 10.322, 7.838], [7.539, 8.326, 9.116], [6.436, 5.107, 10.59], [6.494, 4.578, 13.21], [0.275, 6.577, 9.189], [1.53, 1.71, 9.459], [2.088, 3.343, 7.328], [1.34, 4.912, 11.044], [8.234, 9.803, 9.258], [4.486, 3.144, 8.998], [7.89, 2.899, 10.329], [6.66, 1.385, 12.127], [5.295, 6.881, 6.359], [8.705, 6.926, 16.85], [8.052, -0.676, 23.887], [7.723, 8.074, 22.074], [5.078, 4.651, 19.652], [2.317, -0.796, 18.446], [0.995, -0.438, 17.026], [10.492, -0.671, 23.836], [5.195, 8.081, 21.877], [7.801, 2.277, 16.31], [2.534, 6.298, 17.797], [1.361, 2.824, 22.362], [2.8, 2.823, 23.889], [5.242, 6.329, 23.836], [9.197, 4.574, 23.462], [6.404, 2.866, 20.133], [8.051, 2.824, 23.891], [2.474, 1.074, 22.075], [2.444, 3.024, 18.72], [7.71, 6.282, 18.436], [3.922, -0.711, 19.874], [7.516, 2.68, 18.41], [6.384, -0.633, 20.265], [2.801, -0.677, 23.888], [6.343, 6.264, 20.215], [7.705, -0.782, 16.636], [9.658, 0.122, 15.255], [7.724, 1.076, 22.075], [3.946, 4.574, 23.464], [3.947, 8.073, 23.462], [6.611, 2.826, 22.364], [3.043, 1.162, 18.274], [10.435, 4.7, 19.797], [10.52, 7.942, 19.818], [2.473, 8.074, 22.074], [3.872, 2.934, 20.059], [3.87, 6.32, 19.537], [8.878, 4.155, 18.657], [1.092, 3.028, 20.169], [6.026, 1.062, 18.195], [9.224, 8.95, 18.683], [8.609, 1.16, 18.851], [9.144, 6.412, 19.817], [4.832, 1.075, 19.81], [1.36, -0.676, 22.363], [9.197, 1.075, 23.464], [10.492, 2.83, 23.833], [10.446, 1.081, 21.878], [1.194, 6.292, 20.246], [8.052, 6.324, 23.888], [1.361, 6.324, 22.36], [9.197, 8.074, 23.463], [2.801, 6.323, 23.887], [10.445, 8.084, 21.877], [10.445, 4.583, 21.877], [7.532, -0.477, 18.647], [0.324, 5.392, 14.023], [1.23, -0.938, 20.103], [9.942, 8.795, 16.625], [2.474, 4.573, 22.074], [4.981, 8.016, 19.702], [6.611, 6.324, 22.363], [6.481, 8.015, 18.348], [6.61, -0.676, 22.362], [3.689, 4.411, 17.919], [7.724, 4.574, 22.076], [10.492, 6.329, 23.833], [1.167, 4.676, 18.14], [3.946, 1.073, 23.464], [5.196, 1.08, 21.88], [5.241, 2.828, 23.835], [5.242, -0.674, 23.835], [5.195, 4.583, 21.879], [9.17, 3.346, 12.942], [8.696, 7.003, 13.165], [0.523, 9.021, 12.168], [0.944, 7.654, 17.972], [1.768, 0.062, 14.503], [6.851, 0.462, 14.459], [2.483, 6.332, 15.76], [0.316, 8.008, 15.033], [6.411, 4.684, 18.052], [5.29, 3.577, 15.469], [3.588, 8.18, 17.888], [5.443, 8.165, 15.713], [1.342, 6.704, 14.379], [8.095, 0.659, 15.714], [9.914, 4.221, 16.173]]}, "run_times": ["melt and quench of 2 cells with the learned potential PET-MAD, 64 runs (159 atoms): 2,054 to 6,371 s each on 4 vCPUs (AMD EPYC, Intel Xeon).", "r²SCAN relaxation, 125 runs (159 atoms): 105 to 773 s each on 16 vCPUs (AMD EPYC, Intel Xeon).", "HSE06 single point, 4 runs (159 atoms): 440 to 1,208 s each on 16 vCPUs (AMD EPYC, Intel Xeon)."]}